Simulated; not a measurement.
{"step": "Rh(hfac)(CO)2* → Rh(CF3C(O)CC(CF3)O)(CO)2* + H*", "covered_by": "hfac*, 1 in the cell, or 0.6 a nm²", "abbreviations": {"hfac": "hexafluoroacetylacetonate, C5HO2F6"}, "face": "Rh(111)", "about": "Part of a network of reactions for the thermal atomic layer deposition of Rh on itself. The slab was cut from the crystal at rev-vdW-DF2's lattice (a = 3.811 Å), and is 6.6 Å thick, with its lowest 50% of atoms held. In rev-vdW-DF2's tests of this slab with Cl, CO and an adatom, a finer k-mesh than the energies' moved an energy of adsorption by up to 0.01 eV (0.6%), a wider cell (where the site was the same) by 0.04 eV (2.1%), and more held layers by 0.06 eV (3.0%), where the percentages are of those energies' mean size. The clean slab has no moment in rev-vdW-DF2, but r²SCAN+rVV10 has a magnetic state that is 3 meV an atom lower, which isn't used.", "method": "Plane-wave PAW DFT in our DFT code. rev-vdW-DF2 made the structures and vibrations, from starts that learned potentials proposed, and r²SCAN+rVV10, optB88-vdW and RPBE are single points on those structures. optB88-vdW is close kin to rev-vdW-DF2, so their agreement shows little. RPBE has no dispersion, so it binds large fragments too weakly, to the slab and to each other. A star marks what is adsorbed. Energies are electronic, with no zero-point energy unless they say so. PET-MAD ran with D3 dispersion. The slab is Rh100, with its lowest 50 atoms held, in a cell of 1.57 nm² by 25 Å, with a dipole correction. Its k-mesh is 2×2 shifted for structures and 3×3 for energies, which are extrapolated from a Gaussian smearing of 0.2 eV. Each energy had a search for lower electronic states. rev-vdW-DF2's also tested for a magnet, and the other methods have spin only where it found one. In a bond or a structure the slab's atoms are marked (s) and the layer's (l), and z is from the slab's highest atom under the layer alone. Atoms count as bonded within 1.22 times the sum of their covalent radii plus 0.1 Å, and hollows of different stacking aren't told apart. Wavenumbers are with the slab held still, so by the reduced mass the stretch of a bond to one of its atoms is too low, by up to about half where that atom is much the lighter. The layer is held still too, so the stretch of a heavy atom's bond to one of its light atoms can be several times too low. The layer's copies are spectators, and whatever the equation names is added to them. Every structure has that same count, which stay whole on the slab but are arranged anew, and its energy is taken against the layer alone, as its own search arranged it, which needn't be the lowest way. What is added can squeeze the spectators into the rest of a small cell, which can cost more than on a wide face at this coverage. Only a metal atom that is added, bare or in a complex, may bond to spectators, and not if one of its ligands is their like. Any other bond to one counts as another species, and so as another step. Whether such a layer would form, or last at a process's temperature, isn't tested here. Each reactant and product is at its lowest found, in a cell of its own with the whole layer. But Rh(hfac)(CO)2* was sought by landing the free molecule, so a lower form may lie behind a barrier. A path may pass through such a form, and the values still count from the given one.", "the_layer_alone_in_rev-vdW-DF2": {"copies_by_their_bonds": {"C to 1 Rh (×3); O to 1 Rh; O to 2 Rh": 1}}, "search": "The learned potential PET-MAD began 18 scans and 40 guesses with the bonds half made, tried tops in 112 further arrangements of the spectators, and refined the lowest. DFT tried 3 of its lowest paths, and a lower one may exist. Moves between sites, of the spectators too, are taken to be faster than the step.", "known_errors": ["Against 15 barriers of small molecules on Ru, Rh, Ir and NiAl, derived from measurements (three are those of functionals that match molecular beams, one of them RPBE), the mean absolute error was 0.41 eV (46% of the mean size) in rev-vdW-DF2, 0.50 (55%) in r²SCAN+rVV10, 0.35 (39%) in optB88-vdW and 0.16 (18%) in RPBE. On average rev-vdW-DF2 put the 7 from the gas 0.56 eV (77%) too low, the 5 splittings on the surface 0.29 eV (31%) too low and the 3 recombinations 0.28 eV (22%) too high. In rev-vdW-DF2, 29 differences between them of over 0.2 eV (0.87 on average) were 58% off, and 86% had the right sign. So rev-vdW-DF2 missed our pass mark (0.2 eV and 25%, with differences under 50% off and 85% right in sign). RPBE met it. Trends between faces are barely tested. No measured case had a halogen, a precursor or a large ligand, or was on Mo or a silicide.", "In all 26 whole reactions that were checked against tabulated enthalpies (of metal halides, carbonyls and RuO₄), all four methods put the way from the gaseous precursor to the film too far uphill, by a mean 1.6 to 1.9 eV a molecule (47% to 57% of the mean size). Their spread doesn't show this error, and how it's shared among the steps is unknown.", "That check is of clean faces. Among spectators only two values were checked, water's binding among O on Ru and CO's barrier to burning among O on Rh (with 0.44 of a layer, against the measured 0.5), and the mean absolute error was 0.18 eV (20% of the mean size) in rev-vdW-DF2, 0.33 (37%) in r²SCAN+rVV10, 0.18 (21%) in optB88-vdW and 0.27 (30%) in RPBE. These are too few for a pass.", "A lower arrangement may exist. A fragment that is no step's reactant has seldom had such a start.", "Of 161 random states and tops on covered faces, a search twice as long from another seed found one lower by over 0.1 eV for 29 (18%), by 1.12 eV at most, and only a higher one for 25. It found one for 1 of the 2 that had none.", "In 14 random cases with no spin in the narrower cells, VASP's r²SCAN+rVV10 gave the saddles' heights over their two ends within 0.008 eV of this program's on average (1.0% of their mean size), and 0.04 eV at worst."], "outcome": "The top is a saddle that was converged on DFT's forces, with a negative curvature along its mode. DFT relaxations from its two sides gave the structures before and after it. Those could stop at 0.05 eV/Å, so either may be a shelf and no true minimum.", "top_above_the_reactants_eV": {"covered": {"rev-vdW-DF2": 1.31, "r²SCAN+rVV10": 1.42, "optB88-vdW": 1.43, "RPBE": 1.13, "range": "0.30 eV, 23% of their mean size (0.12 eV without RPBE)"}, "clean": {"rev-vdW-DF2": 1.36, "r²SCAN+rVV10": 1.48, "optB88-vdW": 1.49, "RPBE": 1.28}}, "top_above_the_free_molecule_eV": {"covered": {"rev-vdW-DF2": -1.93, "r²SCAN+rVV10": -2.71, "optB88-vdW": -1.91, "RPBE": 1.18, "range": "3.89 eV, 201% of their mean size (0.80 eV without RPBE)", "signs": "differ, but only by RPBE's"}, "clean": {"rev-vdW-DF2": -2.02, "r²SCAN+rVV10": -2.78, "optB88-vdW": -1.92, "RPBE": 0.88}}, "rise_of_the_top_from_the_clean_face_eV": {"rev-vdW-DF2": 0.09, "r²SCAN+rVV10": 0.06, "optB88-vdW": 0.02, "RPBE": 0.31, "range": "0.29 eV, 242% of their mean size (0.07 eV without RPBE)", "signs": "too near zero to tell"}, "entrance": "PET-MAD pressed the molecule through the layer onto the slab and lifted it off in several ways, and DFT relaxed only the highest point of the lowest one or two, with the height of its centre held and springs that keep its bonds from stretching far, which can raise it. A point whose layer then moved by over 0.8 Å is passed over, so the easiest way in may be lower. It lay 3.1 Å from the slab, and at -0.54 eV against the free molecule in rev-vdW-DF2. So no clear barrier over the gas was seen, but the potential may hide one further in.", "rates": {"about": "By transition-state theory, at kT/h over the highest in free energy of the top and the two sides, with no tunnelling, diffusion or count of equivalent paths. Where two fragments meet, a constant is per site, and is to be multiplied by both coverages. The adsorbate's atoms vibrate harmonically on a rigid slab, with imaginary modes and those under 50 cm⁻¹ raised to that, which understates the entropy of what is loosely bound. They leave out the layer's own vibrations and the entropy of its arrangements. The products apart have no energy here, so no rise to them is counted.", "°C": [200, 300, 400], "forward": {"rev-vdW-DF2_zero_point_change_to_the_top_eV": -0.17, "rev-vdW-DF2_prefactor_over_the_top_at_300_°C_per_s": "2.4e+13", "log10_rate_constant_per_s": {"rev-vdW-DF2": [1.2, 3.4, 4.9], "r²SCAN+rVV10": [0.0, 2.4, 4.1], "optB88-vdW": [-0.2, 2.3, 4.0], "RPBE": [3.1, 5.0, 6.3], "range": [3.3, 2.7, 2.3], "range_without_RPBE": [1.4, 1.1, 0.9]}}, "from_the_gas": {"about": "Of an ideal gas that is trapped at every collision, and then either leaves or takes this step, on 15 sites a nm². It assumes a free way to where the path begins, which may be a ready hole in the layer, so the real chance may be orders of magnitude lower.", "collisions_per_site_and_s_at_10_Pa": [4200.0, 3800.0, 3500.0], "log10_chance_per_collision_if_the_way_in_is_free": {"rev-vdW-DF2": [0.0, 0.0, 0.0], "r²SCAN+rVV10": [0.0, 0.0, 0.0], "optB88-vdW": [0.0, 0.0, 0.0], "RPBE": [-17.3, -15.3, -13.9], "range": [17.3, 15.3, 13.9], "range_without_RPBE": [0.0, 0.0, 0.0]}}}, "in_rev-vdW-DF2": {"apart": {"Rh(hfac)(CO)2*": "Rh to 3 Rh; C to 1 Rh (×5); O to 1 Rh"}, "along_the_path": {"before": {"eV_against_the_top_on_the_structures_mesh": -1.27, "parting_C8–H9_Å": 1.09, "bonded": "Rh to 3 Rh; C to 1 Rh (×5); O to 1 Rh"}, "top": {"eV_against_the_top_on_the_structures_mesh": 0.0, "parting_C8–H9_Å": 1.57, "bonded": "Rh to 3 Rh; C to 1 Rh (×3); O to 1 Rh; C to 2 Rh; H to 1 Rh"}, "after": {"eV_against_the_top_on_the_structures_mesh": -0.62, "parting_C8–H9_Å": 2.81, "bonded": "Rh to 3 Rh; C to 1 Rh (×3); O to 1 Rh; C to 2 Rh; H to 3 Rh"}}, "at_the_top": {"bonds_to_the_slab_Å": {"Rh1–Rh(s)": [2.62, 2.63, 2.75], "C2–Rh(s)": [1.99], "C4–Rh(s)": [1.95], "O6–Rh(s)": [2.24], "C7–Rh(s)": [2.1], "C8–Rh(s)": [2.05, 2.19], "H9–Rh(s)": [1.62]}, "own_bonds_Å": {"Rh1–C2": 2.01, "C2–O3": 1.18, "Rh1–C4": 2.0, "C4–O5": 1.18, "Rh1–O6": 2.32, "O6–C7": 1.38, "C7–C8": 1.55, "C8–C10": 1.46, "Rh1–O11": 2.08, "C10–O11": 1.25, "C10–C12": 1.56, "C12–F13": 1.36, "C12–F14": 1.35, "C12–F15": 1.33, "C7–C16": 1.54, "C16–F17": 1.36, "C16–F18": 1.36, "C16–F19": 1.34}, "bader_charge_e": -0.83, "bader_charges_e": {"Rh1": 0.6, "C2": 0.85, "O3": -1.06, "C4": 0.83, "O5": -1.07, "O6": -0.96, "C7": 0.51, "C8": -0.21, "C10": 0.85, "O11": -1.02, "C12": 1.8, "F13": -0.62, "F14": -0.62, "F15": -0.61, "C16": 1.74, "F17": -0.61, "F18": -0.64, "F19": -0.63}, "work_function_eV": {"the_layer_alone": 5.72, "with_it": 5.97}, "wavenumbers_cm-1": "864i 37 47 52 57 66 67 77 84 92 110 140 144 154 197 203 207 225 230 243 251 303 334 369 381 396 404 412 434 450 472 474 492 507 509 548 568 579 615 676 690 737 760 844 921 1002 1049 1057 1076 1113 1142 1175 1230 1473 1801 1815 1881", "to_the_nearest_spectators_Å": ["F19–F(l) 2.72"], "structure_Å": "Rh1 0.00 0.00 1.99; C2 -1.93 0.57 1.91; O3 -2.77 0.66 2.72; C4 -0.35 -1.96 1.78; O5 -0.47 -2.76 2.64; O6 2.28 -0.41 1.88; C7 2.97 0.78 1.74; C8 2.08 2.02 1.48; H9 3.10 3.21 1.39; C10 1.25 2.44 2.62; O11 0.40 1.68 3.14; C12 1.43 3.80 3.34; F13 0.73 4.78 2.70; F14 2.73 4.18 3.38; F15 0.98 3.72 4.59; C16 3.98 0.93 2.88; F17 3.33 1.01 4.08; F18 4.72 2.07 2.77; F19 4.83 -0.10 2.95; Rh(s) -0.26 -1.53 -0.12; Rh(s) -1.65 0.87 -0.03; Rh(s) 1.09 0.99 -0.19; Rh(s) 2.46 -1.43 -0.11; Rh(s) 3.82 0.85 -0.17; Rh(s) 2.49 3.23 -0.11; F(l) 5.41 -2.75 2.73"}}, "run_times": ["a search for a fragment's layers with the learned potential PET-MAD (184 atoms): 4,902 s on 16 vCPUs (AMD EPYC).", "anneals by molecular dynamics, and relaxations with a learned potential, and not DFT (114 atoms): 43 s on one shared H100.", "relaxations with a learned potential, and not DFT (114 atoms): 3 s on one shared H100.", "rev-vdW-DF2 relaxation of a slab in our DFT code, 4 runs (114 atoms): 243 to 383 s each on 16 vCPUs (AMD EPYC).", "rev-vdW-DF2 single point on a slab in our DFT code, with a search for lower electronic states, 4 runs (114 to 133 atoms): 110 to 1,671 s each on 16 vCPUs (AMD EPYC, Intel Xeon).", "a search for a fragment's poses with the learned potential PET-MAD (119 atoms): 3,265 s on 16 vCPUs (Intel Xeon).", "a search for a step's saddles with the learned potential PET-MAD, 2 runs (119 to 133 atoms): 797 to 2,116 s each on 16 vCPUs (AMD EPYC).", "a search for a fragment's poses among spectators with the learned potential PET-MAD (133 atoms): 1,728 s on 16 vCPUs (Intel Xeon).", "rev-vdW-DF2 search for a saddle and its ends in our DFT code, with the learned potential PET-MAD choosing the steps (133 atoms): 6,090 s on 16 vCPUs (Intel Xeon).", "r²SCAN+rVV10 single point on a slab in our DFT code, with a search for lower electronic states, 2 runs (114 to 133 atoms): 684 to 981 s each on 16 vCPUs (Intel Xeon).", "optB88-vdW single point on a slab in our DFT code, with a search for lower electronic states, 2 runs (114 to 133 atoms): 160 to 203 s each on 16 vCPUs (AMD EPYC, Intel Xeon).", "RPBE single point on a slab in our DFT code, with a search for lower electronic states, 2 runs (114 to 133 atoms): 105 to 178 s each on 16 vCPUs (AMD EPYC, Intel Xeon).", "rev-vdW-DF2 force constants of an adsorbate by finite differences in our DFT code, 4 runs (133 atoms): 1,027 to 3,226 s each on 16 vCPUs (AMD EPYC, Intel Xeon)."]}